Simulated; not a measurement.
{"material": "amorphous SiO₂/largely crystalline HfO₂ with an oxide layer of 75% Ga and 25% Sc", "family": "dipole layers between amorphous silica and largely crystalline hafnia", "design": {"dopant": "Sc", "codopant": "Ga", "share": 75}, "added_cations_1e14_per_cm2": {"Ga": 5.44, "Sc": 1.81}, "method": "Learned potentials made this structure. NEP89 quenched the two films, and PET-MAD relaxed them, and then, with every mass set to 25 u, melted the middle of the stack at 5000 K, held it at 3200 K for 4.5 ps, cooled it to 1400 K in 9 ps and then to 100 K, and relaxed it. r²SCAN at 500 eV (PAW, Γ point, dipole correction) then relaxed it for up to 12 steps, towards 0.12 eV/Å. Atoms tagged 0 stayed where the potentials put them, and those tagged 2 moved as one body. The undoped stacks' and crystalline oxides' values were calculated beforehand in the DFT code, with the same PAW files. A threshold shift is the vacuum step of a blank, which is the same stack with a layer of HfO₂, less this stack's.", "check_against_measurements": "This method missed its check: for six elements, differences between mean shifts were 0.32 V off, where 0.25 was allowed and predicting no change gives 0.44. That supports a large change's direction, and not its size. The other quantities are unchecked. No measured shift was compared for Ga. Measured with Sc alone, in other stacks: −0.05 V for a whole film of its oxide, with fixed charge taken out (Adachi et al., ECS Transactions 11(4), 157, 2007).", "limits": "There is no silicon channel, gate metal or fixed charge, and the layer was put at the interface by hand. The potentials have no explicit long-range electrostatics. PET-MAD's energies favour large dipoles more than r²SCAN's do, so it probably exaggerates differences between layers. The slab's free faces can set its gap. The melt's height is fixed by an assumed volume for each oxide, which the added thickness mostly repeats.", "note": "This is one small glass. Its step scatters from glass to glass by 0.6 to 1.2 V, depending on the layer, so only the mean of many is a prediction. A state's shares are as the DFT code divides it among the atoms, and another division would give other shares.", "zero_of_the_shifts": "The blank only adds HfO₂ to HfO₂, which should shift nothing, yet its vacuum step lies 0.26 ± 0.05 V from that of the stack with no layer, for an unknown cause. So the zero of these shifts is unsure by about that much, and those from the blank were mostly more negative than the measured ones.", "threshold_shift_of_all_cells_V": {"mean": 0.043, "standard_error": 0.068, "cells": 127, "mean_from_the_stack_with_no_layer": 0.308}, "r2SCAN": {"vacuum_step_hafnia_less_silica_eV": -0.925, "slab_gap_eV": 4.13, "highest_filled_state_shares": {"O": 0.93, "Si": 0.0, "Hf": 0.01, "Sc": 0.03, "Ga": 0.02}, "lowest_empty_state_shares": {"O": 0.42, "Si": 0.0, "Hf": 0.56, "Sc": 0.0, "Ga": 0.02}, "threshold_shift_V": -0.897, "largest_force_left_eV_per_angstrom": 0.085, "dopants": {"Ga": {"effective_coordination_number": 3.9, "oxygen_bond_angstrom": 1.85, "share_of_its_oxygens_on_Si": 0.3, "share_of_its_oxygens_on_Hf": 0.6}, "Sc": {"effective_coordination_number": 3.93, "oxygen_bond_angstrom": 2.003, "share_of_its_oxygens_on_Si": 0.43, "share_of_its_oxygens_on_Hf": 0.29}}, "Si_O_Si_bridges": 43, "oxygens_on_one_Si": 10, "O_O_bonds": 0}, "structure_from_the_learned_potentials": {"cell_angstrom": [10.5, 10.5, 29.0], "elements": "O O Si O O O O O O Si Si Si Si O O Si O Si O O O Si Si O O Si O O Si O O O O Si O Si Si O O Si O O O O O O O O Si O O O Si O O O O Si Si Si Si O Si Si O O O O O Si O O Hf O O Hf O Hf Hf O O O Hf Hf O O Hf O Hf O Hf O O O Hf O Hf O O O O O Hf O O O O O O O O O O O O O O O O Hf O O Hf Hf O O O Hf O O Hf Hf O O O Hf O O Hf Hf O Hf Hf Hf O Sc Ga O O O O O O Sc Ga Ga Ga Ga O O O O O Ga", "tags": "11001001010010001110111011101010100111100110100101100101011000010011101021212121212121112222221211111221222211121111211111121122221122221221212211111111111111111111", "positions_angstrom": [[1.848, 5.234, 17.775], [4.59, 8.294, 10.131], [0.344, 5.976, 6.394], [9.718, 9.804, 5.582], [0.771, 2.943, 13.011], [4.152, 6.838, 8.08], [7.251, 0.693, 5.466], [7.713, 1.908, 11.88], [0.529, 8.757, 7.701], [6.895, 0.546, 11.438], [0.458, 9.596, 9.073], [3.5, 6.407, 6.653], [5.427, 7.205, 11.042], [6.832, 5.11, 6.944], [0.654, 3.058, 8.125], [5.507, 4.121, 6.812], [6.821, 0.098, 9.896], [9.453, 9.854, 11.68], [7.482, 5.247, 9.285], [6.113, 8.684, 8.086], [1.703, 1.927, 10.647], [5.926, 4.538, 9.558], [4.756, 1.851, 13.093], [4.323, 5.068, 6.197], [10.338, 6.535, 10.687], [0.798, 7.703, 11.24], [4.953, 7.317, 12.608], [5.189, 3.599, 8.32], [0.635, 2.089, 9.396], [5.562, 2.706, 5.94], [5.78, 3.111, 13.177], [8.28, 10.356, 7.67], [5.597, 9.107, 14.611], [6.818, 10.139, 8.353], [4.544, 0.043, 5.55], [0.436, 2.049, 11.726], [2.248, 3.399, 13.656], [7.899, 9.937, 12.084], [9.598, 9.726, 10.057], [5.759, 1.071, 6.103], [3.595, 9.379, 7.701], [2.043, 7.33, 12.134], [6.162, 3.344, 10.586], [9.48, 6.137, 7.323], [7.643, 4.677, 12.369], [8.721, 3.647, 7.674], [3.735, 7.748, 5.691], [1.389, 8.755, 10.105], [0.486, 8.895, 6.067], [9.949, 2.517, 10.478], [7.015, 7.433, 11.008], [1.92, 6.02, 6.871], [4.563, 8.34, 8.505], [5.383, 0.772, 12.01], [1.916, 9.595, 5.622], [5.133, 5.713, 10.357], [0.292, 7.362, 5.497], [5.05, 7.632, 14.212], [5.166, 10.434, 15.461], [8.717, 0.44, 6.198], [3.476, 9.358, 6.072], [0.119, 4.393, 5.915], [10.071, 3.192, 6.909], [6.89, 3.296, 12.02], [9.642, 1.796, 6.197], [0.574, 0.648, 8.697], [3.487, 7.649, 14.789], [10.316, 0.644, 12.337], [2.369, 4.979, 13.643], [8.234, 5.179, 7.811], [10.167, 8.508, 12.253], [5.866, 0.78, 7.7], [6.686, 5.729, 22.007], [9.113, 7.566, 16.712], [4.937, 6.842, 21.716], [6.506, 6.346, 17.977], [6.684, 4.356, 23.479], [4.96, 3.89, 19.374], [1.438, 3.065, 23.107], [10.135, 8.075, 19.276], [3.188, 4.356, 23.478], [6.85, 0.095, 19.911], [8.437, 8.316, 23.103], [3.239, 1.261, 18.21], [1.439, 9.571, 21.52], [1.384, 10.424, 17.678], [8.436, 4.024, 19.42], [10.186, 2.857, 19.539], [3.185, 5.729, 22.004], [3.186, 9.606, 23.479], [10.187, 0.482, 22.003], [10.186, 4.359, 23.48], [3.187, 1.915, 23.534], [6.687, 7.165, 23.532], [1.418, 9.225, 19.397], [1.438, 4.32, 21.523], [10.277, 6.468, 17.81], [10.31, 5.402, 19.728], [10.032, 1.92, 15.917], [4.896, 0.011, 18.465], [3.779, 10.136, 16.31], [8.435, 4.32, 21.524], [8.437, 3.065, 23.107], [10.31, 4.708, 16.393], [10.187, 1.917, 23.531], [3.186, 7.165, 23.529], [4.937, 1.594, 21.716], [10.187, 7.168, 23.531], [7.536, 4.054, 15.253], [0.943, 7.52, 15.009], [1.673, 7.786, 17.702], [8.435, 9.57, 21.519], [8.404, 2.673, 17.751], [10.268, 0.156, 19.84], [6.375, 0.494, 16.334], [3.14, 8.18, 19.786], [8.436, 6.845, 21.715], [3.212, 5.412, 19.874], [6.61, 5.461, 19.843], [6.631, 1.253, 18.158], [6.938, 8.072, 19.106], [6.735, 2.87, 19.621], [10.17, 1.388, 18.089], [6.686, 0.48, 22.006], [2.818, 0.278, 19.876], [8.993, 9.849, 14.603], [10.186, 9.608, 23.472], [1.438, 8.315, 23.103], [4.936, 9.567, 21.522], [1.438, 1.597, 21.716], [8.527, 9.326, 19.426], [1.501, 3.988, 19.465], [4.938, 4.318, 21.521], [6.687, 1.915, 23.532], [6.687, 9.606, 23.478], [4.937, 8.313, 23.105], [1.498, 2.563, 17.804], [8.436, 1.596, 21.715], [3.186, 0.48, 22.007], [2.132, 9.022, 15.981], [1.436, 6.845, 21.714], [5.062, 8.928, 19.503], [10.186, 5.731, 22.007], [4.938, 3.064, 23.105], [4.655, 1.091, 14.473], [8.554, 6.412, 11.568], [2.126, 6.738, 13.814], [2.316, 2.962, 15.214], [8.366, 5.439, 17.979], [5.976, 6.49, 14.917], [4.738, 7.52, 17.975], [5.119, 5.017, 17.769], [1.362, 10.316, 14.814], [9.463, 8.008, 14.795], [8.941, 3.464, 16.1], [7.33, 5.45, 14.184], [10.244, 0.566, 14.705], [1.454, 3.902, 16.442], [8.555, 0.117, 17.928], [4.903, 2.393, 17.873], [8.577, 6.667, 13.601], [3.315, 2.524, 12.795], [3.184, 2.842, 19.642], [3.121, 6.693, 18.485]]}, "structure_after_r2SCAN": {"cell_angstrom": [10.5, 10.5, 29.0], "elements": "O O Si O O O O O O Si Si Si Si O O Si O Si O O O Si Si O O Si O O Si O O O O Si O Si Si O O Si O O O O O O O O Si O O O Si O O O O Si Si Si Si O Si Si O O O O O Si O O Hf O O Hf O Hf Hf O O O Hf Hf O O Hf O Hf O Hf O O O Hf O Hf O O O O O Hf O O O O O O O O O O O O O O O O Hf O O Hf Hf O O O Hf O O Hf Hf O O O Hf O O Hf Hf O Hf Hf Hf O Sc Ga O O O O O O Sc Ga Ga Ga Ga O O O O O Ga", "tags": "11001001010010001110111011101010100111100110100101100101011000010011101021212121212121112222221211111221222211121111211111121122221122221221212211111111111111111111", "positions_angstrom": [[2.23, 4.533, 17.77], [4.639, 8.242, 10.131], [0.344, 5.976, 6.394], [9.718, 9.804, 5.582], [1.039, 2.815, 13.006], [4.152, 6.838, 8.08], [7.251, 0.693, 5.466], [7.815, 1.724, 11.748], [0.529, 8.757, 7.701], [7.053, 0.309, 11.454], [0.458, 9.596, 9.073], [3.5, 6.407, 6.653], [5.491, 7.108, 10.97], [6.832, 5.11, 6.944], [0.654, 3.058, 8.125], [5.507, 4.121, 6.812], [6.905, -0.056, 9.909], [9.63, 9.722, 11.729], [7.522, 5.164, 9.31], [6.113, 8.684, 8.086], [1.822, 1.857, 10.579], [5.95, 4.445, 9.566], [4.952, 1.502, 13.14], [4.323, 5.068, 6.197], [10.358, 6.521, 10.537], [0.913, 7.594, 11.127], [5.022, 7.071, 12.524], [5.189, 3.599, 8.32], [0.688, 2.081, 9.396], [5.562, 2.706, 5.94], [5.936, 2.803, 13.182], [8.28, 10.356, 7.67], [5.848, 8.739, 14.464], [6.818, 10.139, 8.353], [4.544, 0.043, 5.55], [0.621, 1.948, 11.732], [2.597, 3.168, 13.511], [8.084, 9.769, 12.152], [9.658, 9.701, 10.099], [5.759, 1.071, 6.103], [3.595, 9.379, 7.701], [2.171, 7.056, 11.917], [6.152, 3.231, 10.576], [9.48, 6.137, 7.323], [7.752, 4.425, 12.278], [8.721, 3.647, 7.674], [3.735, 7.748, 5.691], [1.451, 8.728, 10.039], [0.486, 8.895, 6.067], [10.072, 2.483, 10.561], [7.082, 7.325, 10.963], [1.92, 6.02, 6.871], [4.563, 8.34, 8.505], [5.566, 0.43, 12.07], [1.916, 9.595, 5.622], [5.154, 5.642, 10.282], [0.292, 7.362, 5.497], [5.314, 7.256, 14.112], [5.471, 10.015, 15.397], [8.717, 0.44, 6.198], [3.476, 9.358, 6.072], [0.119, 4.393, 5.915], [10.071, 3.192, 6.909], [6.952, 3.07, 11.959], [9.642, 1.796, 6.197], [0.574, 0.648, 8.697], [3.778, 7.207, 14.73], [10.511, 0.531, 12.379], [2.886, 4.702, 13.266], [8.234, 5.179, 7.811], [10.434, 8.419, 12.234], [5.866, 0.78, 7.7], [7.131, 4.857, 21.95], [9.542, 6.901, 16.648], [5.382, 5.971, 21.659], [6.93, 5.568, 17.976], [7.13, 3.484, 23.422], [5.378, 3.094, 19.321], [1.884, 2.194, 23.05], [10.55, 7.29, 19.242], [3.633, 3.485, 23.421], [7.29, -0.707, 19.861], [8.883, 7.444, 23.046], [3.682, 0.479, 18.15], [1.885, 8.699, 21.464], [1.734, 9.701, 17.615], [8.875, 3.257, 19.354], [10.617, 2.053, 19.428], [3.631, 4.857, 21.948], [3.632, 8.734, 23.422], [10.632, -0.389, 21.946], [10.632, 3.487, 23.423], [3.632, 1.044, 23.477], [7.132, 6.294, 23.475], [1.83, 8.436, 19.329], [1.884, 3.448, 21.466], [10.679, 5.769, 17.752], [10.73, 4.582, 19.696], [10.484, 1.423, 15.818], [5.373, -0.781, 18.369], [4.109, 9.648, 16.28], [8.88, 3.449, 21.468], [8.883, 2.193, 23.05], [10.7, 4.093, 16.348], [10.632, 1.046, 23.474], [3.631, 6.293, 23.473], [5.382, 0.722, 21.66], [10.632, 6.296, 23.474], [7.984, 3.722, 15.183], [1.254, 7.084, 14.824], [2.085, 7.09, 17.592], [8.881, 8.698, 21.462], [8.805, 1.99, 17.634], [10.69, -0.64, 19.774], [6.757, -0.048, 16.225], [3.539, 7.351, 19.718], [8.882, 5.973, 21.659], [3.668, 4.596, 19.808], [7.043, 4.644, 19.802], [7.066, 0.5, 18.114], [7.348, 7.298, 19.075], [7.179, 2.072, 19.556], [10.587, 0.647, 17.972], [7.132, -0.392, 21.95], [3.296, -0.58, 19.792], [9.402, 9.418, 14.616], [10.632, 8.737, 23.416], [1.883, 7.444, 23.046], [5.382, 8.695, 21.465], [1.884, 0.725, 21.659], [8.948, 8.564, 19.362], [1.938, 3.208, 19.404], [5.383, 3.446, 21.464], [7.133, 1.044, 23.476], [7.133, 8.735, 23.421], [5.383, 7.441, 23.049], [1.961, 1.834, 17.682], [8.882, 0.724, 21.659], [3.632, -0.392, 21.95], [2.453, 8.472, 15.898], [1.882, 5.974, 21.658], [5.461, 8.147, 19.432], [10.631, 4.859, 21.95], [5.383, 2.193, 23.048], [4.923, 0.769, 14.543], [8.597, 6.188, 11.395], [2.452, 6.413, 13.564], [2.788, 2.775, 15.053], [8.803, 4.73, 17.958], [6.272, 6.104, 14.713], [5.158, 6.725, 17.924], [5.575, 4.22, 17.717], [1.794, 9.849, 14.739], [9.772, 7.55, 14.745], [9.288, 2.908, 16.041], [7.68, 5.093, 14.093], [10.689, 0.109, 14.555], [1.795, 3.219, 16.414], [8.966, -0.603, 17.867], [5.314, 1.621, 17.844], [8.854, 6.359, 13.429], [3.516, 2.091, 12.707], [3.592, 2.033, 19.602], [3.523, 5.918, 18.407]]}, "run_times": ["melt and quench of 2 cells with the learned potential PET-MAD, 64 runs (164 atoms): 2,055 to 5,384 s each on 4 vCPUs (AMD EPYC, Intel Xeon).", "r²SCAN relaxation, 128 runs (164 atoms): 103 to 858 s each on 16 vCPUs (AMD EPYC, Intel Xeon).", "HSE06 single point, 4 runs (164 atoms): 388 to 704 s each on 16 vCPUs (AMD EPYC, Intel Xeon)."]}